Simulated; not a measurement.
{"formula": "LiSrPO4", "space_group": "P6_1", "property": "electronic permittivity and Born charges", "method": {"name": "HSE06 perturbation theory, with the ions held, on the structure from r²SCAN", "program": "dft", "known_error": "In our tests of HSE06 on 19 crystals without moments, the electronic permittivity was typically 2% from the measured one, and at worst 35% too low."}, "notes": ["The indices and the reflectance, at normal incidence, hold well below the gap and above the vibrations, and the polarisability is by Clausius and Mossotti's relation. A single permittivity is a mean over directions, and the single index and the reflectance follow from the mean electronic permittivity. The principal indices are listed lowest first, and the birefringence is their spread.", "Tensors have x along a and y in the plane of a and b, and a Born tensor is that of the atom at its site's listed position, with a row for each direction of the field. An element's sites are numbered in the structure's order.", "The structure's stability wasn't tested in HSE06.", "The remaining notes are on the crystal's structure and ground state.", "The gap in r²SCAN is typically 20 to 30% too narrow, by our tests."], "values": {"electronic_permittivity": 2.56, "refractive_index": 1.6, "principal_refractive_indices": [1.596, 1.596, 1.604], "birefringence": 0.008, "reflectance_below_the_gap": 0.053, "electronic_polarisability_Å3_per_formula_unit": 7.23, "electronic_permittivity_tensor": [[2.55, 0, 0], [0, 2.55, 0], [0, 0, 2.57]], "born_charges_e": [{"site": "Li", "mean": 1.04, "tensor": [[1.05, 0.02, 0.05], [-0.09, 1.06, -0.06], [-0.04, -0.01, 1.01]]}, {"site": "Sr", "mean": 2.49, "tensor": [[2.48, 0.03, 0.04], [0.19, 2.39, -0.06], [-0.07, -0.04, 2.61]]}, {"site": "P", "mean": 3.27, "tensor": [[3.2, 0.03, 0], [-0.24, 3.38, 0.02], [0.03, 0.02, 3.24]]}, {"site": "O1", "mean": -1.71, "tensor": [[-2.28, -0.02, -0.14], [0.07, -1.35, -0.06], [-0.12, -0.06, -1.5]]}, {"site": "O2", "mean": -1.67, "tensor": [[-1.83, 0.04, 0.58], [0.11, -1.47, -0.01], [0.64, 0, -1.72]]}, {"site": "O3", "mean": -1.71, "tensor": [[-2.44, 0.2, 0.18], [0.23, -1.27, 0], [0.17, 0.05, -1.43]]}, {"site": "O4", "mean": -1.71, "tensor": [[-1.48, 0.18, -0.4], [0.22, -1.44, 0.08], [-0.41, 0.04, -2.21]]}]}, "structure": {"cell": {"a": 4.99, "c": 24.661}, "sites": [["Li", "6a", 0.2802, 0.6108, 0], ["Sr", "6a", 0.0013, 0.0116, 0.3905], ["P", "6a", 0.2918, 0.6801, 0.8005], ["O", "6a", 0.0269, 0.3389, 0.3055], ["O", "6a", 0.0949, 0.6003, 0.1776], ["O", "6a", 0.1032, 0.7499, 0.4742], ["O", "6a", 0.1911, 0.6155, 0.0771]], "relaxed_in": "r²SCAN", "starting_structure": "a calculated one from the Materials Cloud three-dimensional crystals database, as copied in the data set Massive Atomic Diversity"}, "ground_state": {"method": "r²SCAN", "program": "dft", "energy_above_hull_meV_per_atom": 13, "magnetic_order": "none"}, "run_times": {"this_property": ["HSE06 single point (42 atoms, 9 k-points): 47 s on 16 vCPUs (Intel Xeon).", "HSE06 DFPT permittivity and Born charges with their ground state (42 atoms, 9 k-points, further k-points of its own for the field's response): 3.3 min on 32 vCPUs (Intel Xeon).", "Together these used 2.0 vCPU-hours."]}}